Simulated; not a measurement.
{"formula": "Cs2NaMnF6", "space_group": "I4/mmm", "property": "electronic permittivity and Born charges", "method": {"name": "HSE06 perturbation theory, with the ions held, on the structure from r²SCAN+U (U = 1.7 eV on Mn), in its magnetic order", "program": "dft", "known_error": "In our tests of HSE06 on 15 magnetic insulators, beside four in which it gave no value or didn't finish, the electronic permittivity was typically 6% from the measured one, and no crystal's mean error was much over 10%, except in two compounds of Eu, whose values were 20 and 51% too high."}, "notes": ["The indices and the reflectance, at normal incidence, hold well below the gap and above the vibrations, and the polarisability is by Clausius and Mossotti's relation. A single permittivity is a mean over directions, and the single index and the reflectance follow from the mean electronic permittivity. The principal indices are listed lowest first, and the birefringence is their spread.", "Tensors have x along a and y in the plane of a and b, and a Born tensor is that of the atom at its site's listed position, with a row for each direction of the field. An element's sites are numbered in the structure's order.", "The structure's stability wasn't tested in HSE06.", "The remaining notes are on the crystal's structure and ground state.", "In our tests on five chlorides and bromides, the gap in r²SCAN with a U was up to 1.5 eV too narrow. We have tested no fluoride, whose gap may be several eV too narrow.", "r²SCAN+U can choose the wrong magnetic order, or give one to a crystal that really has none.", "With a U, an order of the d orbitals can distort a crystal far more than it really does."], "caution": "The crystal's structure or ground state is in some doubt; see the notes after the results.", "structure": {"cell": {"a": 6.114, "c": 8.894}, "sites": [["Cs", "4d", 0, 0.5, 0.25], ["Na", "2a", 0, 0, 0], ["Mn", "2b", 0, 0, 0.5], ["F", "4e", 0, 0, 0.26], ["F", "8h", 0.2824, 0.2824, 0]], "relaxed_in": "r²SCAN+U (U = 1.7 eV on Mn)", "starting_structure": "a calculated one from the Materials Project"}, "values": {"electronic_permittivity": 2.3, "refractive_index": 1.52, "principal_refractive_indices": [1.495, 1.528, 1.528], "birefringence": 0.034, "reflectance_below_the_gap": 0.042, "electronic_polarisability_Å3_per_formula_unit": 12.0, "electronic_permittivity_tensor": [[2.34, 0, 0], [0, 2.34, 0], [0, 0, 2.23]], "born_charges_e": [{"site": "Cs", "mean": 1.36, "tensor": [[1.39, 0, 0], [0, 1.39, 0], [0, 0, 1.29]]}, {"site": "Na", "mean": 1.26, "tensor": [[1.28, 0, 0], [0, 1.28, 0], [0, 0, 1.23]]}, {"site": "Mn", "mean": 2.94, "tensor": [[3.04, 0, 0], [0, 3.04, 0], [0, 0, 2.73]]}, {"site": "F1", "mean": -1.22, "tensor": [[-1.12, 0, 0], [0, -1.12, 0], [0, 0, -1.41]]}, {"site": "F2", "mean": -1.12, "tensor": [[-1.21, -0.37, 0], [-0.37, -1.21, 0], [0, 0, -0.93]]}]}, "ground_state": {"method": "r²SCAN+U", "program": "dft", "energy_above_hull_meV_per_atom": 0, "magnetic_order": "ferromagnetic", "kind_of_order_is_decided_in_this_method": false}, "notes_on_the_results": {"notes": ["The remaining notes are on the crystal's structure and ground state.", "The crystal's relaxation began in space group Fm-3m with 10 atoms in the primitive cell, and didn't keep that symmetry.", "The magnetic order is undecided, since the lowest states are too close to rank with confidence.", "The gap depends on the order: in r²SCAN+U and on the same k-points, another state, with opposed spins and no net moment, has a gap that is 0.15 eV wider."]}, "run_times": {"this_property": ["HSE06 single point (10 atoms, 3×3×3 k-mesh, spin-polarised): 18 s on 16 vCPUs (AMD EPYC).", "HSE06 DFPT permittivity and Born charges with their ground state (10 atoms, 3×3×3 k-mesh, further k-points of its own for the field's response, spin-polarised): 2.0 min on 16 vCPUs (Intel Xeon).", "Together these used 37 vCPU-minutes."]}}